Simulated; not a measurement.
{"formula": "AgSbF6", "space_group": "Ia-3", "property": "point defect", "of": {"defect": "Ge on Sb's site"}, "method": {"name": "r²SCAN supercell at one k-point, searched from several starting structures in PBEsol, relaxed in VASP, given its energies by single points in our DFT code, corrected for its size, and set against HSE06's band edges", "program": "VASP 6.6.1 for the supercells' structures, with our DFT code for their energies, our DFT code for the band edges and the permittivity, and pydefect 0.10.1 for the correction", "known_error": "Twenty-four acceptors' levels were 0.26 eV from measured ones on average, and mostly too deep, and localised holes were up to 0.8 eV too deep; formation energies were 0.5 eV off for Schottky and Frenkel pairs, nearly all in halides, and a like calculation of neutral oxygen vacancies was 0.8 eV off. All those tests but the oxygen vacancies' had VASP's energies for the supercells, and not our DFT code's. The cells weren't relaxed again in our DFT code, which would usually change the energies only slightly. A capture's relaxation and emission peak are more sensitive to that."}, "notes": ["The remaining notes are on the crystal's structure and ground state.", "r²SCAN puts Cu's and Ag's filled d levels too high, so such a compound's gap is typically 1 to 2 eV too narrow, and can close.", "With spin–orbit coupling a gap in r²SCAN is usually too narrow, so it needn't be nearer the real one than the gap without."], "caution": "Some of these results are doubtful; see the notes after them.", "values": {"host_band_gap_eV": 3.73, "stable_charges": [0, -1], "further_charges_may_be_stable": true, "transition_levels": [{"charges": "0/-1", "above_valence_band_eV": 1.47, "below_conduction_band_eV": 2.26, "kind": "hole localised at the defect"}], "formation_energy_with_fermi_level_at_valence_band_top_eV": {"0": 0.05, "-1": 1.52}, "formation_energy_with_fermi_level_in_mid_gap_eV": -0.35, "growth_for_these_energies": {"favours_the_defect": "most", "chemical_potentials_from_elements_at_0_K_eV": {"Ge": -7.18, "Sb": -7.82}, "in_equilibrium_with": ["solid AgGeF₆ (structure by analogy)"]}, "unpaired_electrons": {"0": 1, "-1": 0}, "capture_of_a_carrier": {"charge_before": 0, "captures": "electron", "zero_phonon_line_eV": 2.26, "relaxation_energy_eV": 1.04, "mean_phonon_energy_meV": 51, "huang_rhys_factor": null, "classical_barrier_to_nonradiative_capture_eV": 0.35, "emission_peak_if_radiative_eV": 1.21, "emission_width_at_300_K_eV": 0.63}}, "structure": {"cell": {"a": 9.72}, "sites": [["Ag", "8a", 0, 0, 0], ["Sb", "8b", 0.25, 0.25, 0.25], ["F", "48e", 0.1039, 0.1361, 0.3118]], "relaxed_in": "r²SCAN", "starting_structure": "a measured one from the Crystallography Open Database"}, "ground_state": {"method": "r²SCAN", "program": "our DFT code", "energy_above_hull_meV_per_atom": 0, "magnetic_order": "none"}, "notes_on_the_results": {"notes": ["Charges from +1 to −1 were calculated, in a supercell of 64 atoms whose images lie 9.7 Å apart. There, at one mean-value k-point, away from Γ, VASP relaxed twelve defect structures with PBEsol, and then, with r²SCAN, the best at each charge that the defect held. A relaxation stops, often at its first step in the second functional, once it is predicted to gain under 4 meV more in the first or 8 meV in the second, and that gain is counted. One that runs out of steps may have up to 50 meV left. The size correction (after Kumagai and Oba) uses a static permittivity taken as 10.2. In our DFT code's perturbation theory with r²SCAN a polar vibration is too near zero in frequency to fix the permittivity, and that vibration is taken as real and very soft.", "Aligned by the mean electrostatic potential, HSE06's valence-band top lies 1.08 eV below r²SCAN's, and its conduction-band bottom 0.55 eV above r²SCAN's, whose gap is 2.10 eV with the supercell's settings. These values leave out spin–orbit coupling, which narrows the ground state's gap by 0.15 eV. Unless it is said below, a deep level stays put while those edges move, so its depth changes by that edge's shift.", "The formation energies and levels are from single points in our DFT code with r²SCAN, at the same k-point, on the structures that VASP relaxed: the perfect cell's and the defect's at charges of +1, 0 and −1, and also as the trapped hole distorts it. The elements' energies are our DFT code's too, as the chemical potentials are. The structures, the spins, the orbitals that decide which states count and the relaxation that follows a capture are VASP's. So are r²SCAN's own gap and band edges above, and the energy by which the perfect crystal traps a carrier, which therefore compares only roughly with the energies here.", "At the level (0/−1) the hole is localised on a single Ag (one with 5 F neighbours). Its energy is taken from the orbital that it empties, in the distorted cell with that orbital filled, since r²SCAN would spread it out, and moves with the valence-band top from r²SCAN to HSE06. It isn't known whether the defect can turn positive, since no starting structure put a second hole into the first one's distortion.", "At a charge of −1, it has 6 F at 1.82 Å, where Sb had 6 F at 1.90 Å. At a charge of 0 the defect has the localised hole. 82% of its orbital is on one Ag, with 7% on one F nearby. The Ag's 5 bonds to F, of 2.39 to 2.52 Å, shorten by between 0.02 and 0.31 Å. The Ag moves 0.22 Å relative to those neighbours.", "At a charge of 0 the defect can capture an electron from the conduction-band bottom, which frees 2.26 eV. The atoms then move, by 10.1 amu^½ Å in mass-weighted distance, and give 1.04 eV to phonons, so the emission peaks at 1.21 eV. Of that relaxation, 0.44 eV is the correction for the cell's size, mostly for the ions' polarisation beyond it. The motion and its forces are only those within the cell. By the forces that set off that motion, the phonons' mean energy is 51 meV, and so the Huang–Rhys factor is 20. That makes the band 0.54 eV wide at half its height in the cold, and 0.63 eV at 300 K. The two states' parabolas cross 0.35 eV up, which is the classical barrier to capture without light. Any error in HSE06's gap passes into these energies. Stiff modes rule the phonons' mean energy, and far softer ones the atoms' motion, so that Huang–Rhys factor can't be trusted. The electron is taken from its band's edge, though by this method it first traps itself in this crystal, by 0.32 eV, which would lower the zero-phonon line by as much. In our tests in GaN, this method's emission peaks were 0.15 to 0.9 eV too low.", "By this method a hole also traps itself in the perfect crystal, by 0.94 eV, so no more than the rest of its depth binds it to the defect.", "F₂ is taken as no richer than at 1000 K and 1 bar, and all else is at 0 K. With the Fermi level less than 2.21 eV below the conduction-band bottom its energy is below zero, so it would form until it had pushed the Fermi level back.", "Only the nearest neighbours are listed, so longer bonds may be left out. HSE06 often makes so wide a gap too narrow, by a few tenths of an eV or, in the widest, by over 2 eV, so levels may lie further from one edge or both than is given, and one just inside the true gap may be missed. The edges' error also passes into the formation energies of charged states, and of those with a shallow or localised carrier.", "The remaining notes are on the crystal's structure and ground state.", "Learned potentials relaxed some other structures of this formula and put them higher, and DFT didn't calculate them, so one may still be lower.", "The ground state's band edges weren't searched for again with spin–orbit coupling, so its gap with that may be too wide."]}, "run_times": {"this_property": ["Our DFT code, r²SCAN single point (32 atoms, 5×5×5 k-mesh): 13 s on 16 vCPUs (Intel Xeon).", "Our DFT code, HSE06 single point (32 atoms, 3×3×3 k-mesh): 46 s on 16 vCPUs (Intel Xeon).", "Our DFT code, r²SCAN single point with band energies (32 atoms, 4×4×4 k-mesh, bands at 4 k-points): 21 s on 4 vCPUs (Intel Xeon).", "Our DFT code, r²SCAN DFPT Γ-point phonons, permittivity and Born charges with their ground state (32 atoms, 32 k-points, further k-points of its own for the field's response): 2.2 min on 16 vCPUs (AMD EPYC).", "pydefect, finite-size charge corrections, 20 runs: 2 to 3 s each on 4 vCPUs (AMD EPYC), summing to 43 s.", "Our DFT code, r²SCAN single point, 5 runs (64 atoms, 1 k-point): from 35 s (charged cell) to 2.1 min (spin-polarised, charged cell) on 4 vCPUs (Intel Xeon), summing to 5.9 min.", "Our DFT code, r²SCAN single point with band energies (32 atoms, 4×4×4 k-mesh, bands at 12 k-points): 26 s on 4 vCPUs (Intel Xeon).", "Its runs, timed or not, include those on the perfect crystal, and any on an element, but not those behind its hull of competing phases."]}}